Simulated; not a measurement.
{"formula": "Tl3TaS4", "space_group": "I-43m", "property": "an insulator's gap by self-consistent GW, with excitons in the screening", "method": {"name": "QSGW with the vertex, starting from the crystal as relaxed in r²SCAN+rVV10", "program": "VASP 6.6.1; our DFT code", "as_run": ["QSGW with the vertex, by VASP on top of our DFT code's G₀W₀, on the structure that r²SCAN+rVV10 relaxed in our DFT code, without spin–orbit coupling or phonons. Starting from HSE06, the levels and orbitals are iterated in both G and the screening, first plainly and then with the attraction between electrons and holes in the screening."], "by_quantity": ["band gap, least direct gap: QSGW with the vertex"], "in_general": "Quasiparticle self-consistent GW, with a vertex that adds the attraction between electrons and holes to its screening, and so removes most of plain QSGW's excess. A like method missed measured gaps by 0.3 eV on average over 101 crystals (Großmann and colleagues, 2025). Spin–orbit coupling and phonons, which both narrow gaps, are left out. Our DFT code calculates the first step and VASP the further cycles. Our own scripts extrapolate the first step in plane waves and k-points, add the cycles' change, corrected for their coarse mesh, and interpolate onto denser bands.", "caveats": ["The vertex's step is from 8 k-points, with 34 filled bands and 36 empty ones. The numerical error is about ±0.21 eV, its largest part from the vertex's bands and cycles."]}, "notes": ["QSGW with the vertex, by VASP on top of our DFT code's G₀W₀, on the structure that r²SCAN+rVV10 relaxed in our DFT code, without spin–orbit coupling or phonons. Starting from HSE06, the levels and orbitals are iterated in both G and the screening, first plainly and then with the attraction between electrons and holes in the screening.", "The attraction between electrons and holes makes the electrons screen more strongly, and that is what narrows the gap."], "structure": {"cell": {"a": 7.652}, "sites": [["Tl", "6b", 0, 0.5, 0.5], ["Ta", "2a", 0, 0, 0], ["S", "8c", 0.1718, 0.1718, 0.1718]], "relaxed_in": "r²SCAN+rVV10", "starting_structure": "a measured one from the Crystallography Open Database"}, "values": {"band_gap_by_QSGW_with_the_vertex_in_eV": 3.8, "least_direct_gap_by_QSGW_with_the_vertex_in_eV": 3.8}, "notes_on_the_results": {"notes": ["Band gap by QSGW with the vertex: 3.80 eV, direct, at N. Other k-points, in another valley or along a flat band, lie so near an edge in energy that whether the gap is direct is too close to tell. Taken at face value, the conduction band is 0.01 eV higher at H than at N.", "Between the two edge states HSE06 gives a gap of 3.23 eV, one step of GW from it gives 3.77, QSGW gives 4.05 and QSGW with the vertex gives 3.80.", "Spin–orbit coupling narrows r²SCAN's gap by 0.57 eV, which isn't included."], "on_the_method": {"uncertainty_of_the_calculation": {"band gap": "0.21 eV"}}}, "run_times": {"this_calculation": ["Our DFT code, G₀W₀@HSE06 quasiparticle energies with their ground state, 2 runs (8 atoms, 547 bands, 100 eV screening cutoff): 59 s (16 k-points) and 88 s (32 k-points) on 4 vCPUs (AMD EPYC).", "Our DFT code, G₀W₀@r²SCAN quasiparticle energies with their ground state, 4 runs (8 atoms, 2 k-points): from 7 s (547 bands, 100 eV screening cutoff) to 47 s (2,190 bands, 260 eV screening cutoff) on 4 vCPUs (AMD EPYC), summing to 84 s.", "Our DFT code, r²SCAN+rVV10 single point with band energies (8 atoms, 4×4×4 k-mesh, bands at 3 k-points): 6 s on 4 vCPUs (AMD EPYC).", "Our DFT code, r²SCAN single point, 2 runs (8 atoms): 9 s (6×6×6 k-mesh) and 11 s (4×4×4 k-mesh) on 4 vCPUs.", "Our DFT code, r²SCAN single point with band energies, 4 runs (8 atoms, 4×4×4 k-mesh): from 6 s (bands at 32 k-points) to 16 s (bands at 25 k-points) on 4 vCPUs, summing to 39 s.", "Our DFT code, r²SCAN+SOC single point with band energies (8 atoms, 4×4×4 k-mesh, with a search for the band edges over many further k-points): 11 s on 16 vCPUs (Intel Xeon)."]}}